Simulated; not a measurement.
{"formula": "Sr3Rh2O9", "space_group": "R-3c", "property": "magnetic ground state among collinear orders", "method": {"name": "r²SCAN", "program": "dft", "known_error": "On insulators without a U in our tests, it told rightly whether a magnet has a net moment or is an antiferromagnet in 124 of 135, missed measured ordered moments by 0.4 μB on average, and gave an order to 9 of 22 that really have none. Its competing phases and elements may have used any of our builds. Put on one zero, their energies agreed within 0.13 meV per atom in nine of ten, but about one magnetic run in fifty ended in another state."}, "notes": ["The moments are spins alone, and a site's is that within a sphere whose radius is about 0.4 of its atom's shortest bond. That holds only a third to three quarters of a 4d or 5d ion's spin.", "A label such as O2 counts that element's sites, in the structure's order."], "caution": "Some of these results are doubtful; see the notes after them.", "structure": {"cell": {"a": 9.603, "c": 13.412}, "sites": [["Sr", "18e", 0.332, 0, 0.25], ["Rh", "12c", 0, 0, 0.1468], ["O", "18e", 0.8442, 0, 0.25], ["O", "36f", 0.0011, 0.1695, 0.4167]], "relaxed_in": "r²SCAN", "starting_structure": "a calculated one from the Alexandria database"}, "values": {"magnetic_order": "antiferromagnetic", "kind_of_order_is_decided_in_this_method": true, "net_moment_μB_per_formula_unit": 0.0, "site_moments_μB": {"Rh": [1.01, -1.01], "O2": [0.34, -0.34]}, "list_of_orders": [{"order": "the ground state's order (spins opposed in all of the Rh–Rh pairs at 2.74 Å, all at 3.95 Å and all at 5.58 Å)", "energy_meV_per_magnetic_atom": -81}, {"order": "spins opposed in all of the Rh–Rh pairs at 2.74 Å, all at 3.95 Å and 1/3 at 5.58 Å", "energy_meV_per_magnetic_atom": -72}, {"order": "spins opposed in none of the Rh–Rh pairs at 2.74 Å, all at 3.95 Å and all at 5.58 Å", "energy_meV_per_magnetic_atom": -69}, {"order": "spins opposed in none of the Rh–Rh pairs at 2.74 Å, all at 3.95 Å and 1/3 at 5.58 Å", "energy_meV_per_magnetic_atom": -68}, {"order": "parallel spins", "energy_meV_per_magnetic_atom": 0}]}, "ground_state": {"method": "r²SCAN", "program": "dft", "energy_above_hull_meV_per_atom": 17}, "notes_on_the_results": {"notes": ["By their coarse meshes of k-points, the list's energies can be several meV off.", "Spins are opposed in all of the Rh–Rh pairs at 2.77 Å and in all at 3.94 Å. The spins form alternating (012) layers, 2.2 to 3.1 Å apart.", "This is the lowest state found from 11 collinear starts. The list's distances and energies, per Rh, are from rougher runs with fewer k-points, on the structure relaxed from parallel spins. With the two compared states relaxed and with the full k-points, this state lies 88 meV per Rh below parallel spins. The list leaves out further states, from −44 up.", "Without a U, the gap in r²SCAN of a compound with moments on an open d shell can be several times too narrow.", "The ground state leaves out spin–orbit coupling, which is strong on Rh, and can change or remove the moments, and with them the order and any gap."]}}